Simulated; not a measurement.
{"formula": "FeTi(PO4)2", "space_group": "P2_1/m", "property": "band gap", "method": {"name": "HSE06, without phonons or spin–orbit coupling", "program": "dft", "known_error": "In our tests on 44 magnetic insulators of 3d metals, HSE06 missed the measured gap, mostly an edge of absorption, by 0.7 eV on average, and was usually too wide."}, "notes": ["Whether the gap is direct is judged in the zone of the magnetic cell, which is twice as large as the crystal's primitive cell and folds its bands.", "The remaining notes are on the crystal's structure and ground state.", "r²SCAN+U can choose the wrong magnetic order, or give one to a crystal that really has none."], "structure": {"cell": {"a": 4.913, "b": 5.904, "c": 9.848, "beta": 90.04}, "sites": [["Fe", "2e", 0.0439, 0.25, 0.271], ["Ti", "2e", 0.4518, 0.25, 0.7747], ["P", "2e", 0.5737, 0.25, 0.0929], ["P", "2e", 0.8717, 0.25, 0.5978], ["O", "2e", 0.1699, 0.25, 0.6437], ["O", "2e", 0.2698, 0.25, 0.1069], ["O", "2e", 0.6511, 0.25, 0.9411], ["O", "2e", 0.8506, 0.25, 0.4467], ["O", "4f", 0.2859, 0.5523, 0.3317], ["O", "4f", 0.2881, 0.543, 0.8357]], "relaxed_in": "r²SCAN+U (U = 2.5 eV on Fe and 1.4 eV on Ti)", "starting_structure": "a calculated one from the Materials Project"}, "values": {"band_gap_eV": 2.09, "gap_type": "indirect, but nearly direct", "least_direct_gap_eV": 2.11, "sizes_of_the_largest_moments_within_atomic_spheres_μB": {"Fe": 3.39}}, "ground_state": {"method": "r²SCAN+U", "program": "dft", "energy_above_hull_meV_per_atom": 26, "band_gap_eV": 1.53, "magnetic_order": "antiferromagnetic"}, "notes_on_the_results": {"notes": ["The remaining notes are on the crystal's structure and ground state.", "Another structure of this formula, one from the Materials Project in space group R3, lies 7 meV per atom below the crystal."]}, "run_times": {"this_property": ["HSE06 single point with band energies (48 atoms, 18 k-points, bands at 9 k-points, spin-polarised): 2.3 min on 32 vCPUs (AMD EPYC)."]}}